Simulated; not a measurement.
{"formula": "Zr4AuGe", "space_group": "P4/mcc", "property": "Bader charges", "method": {"name": "r²SCAN, with Bader's analysis of the density", "program": "our DFT code", "known_error": "In our tests on over 100 crystals, our DFT code's and VASP's mean charges of an element differed by 0.01 e in the median, and by about 0.3 e at most, in perchlorates, where our DFT code's match a calculation with all the electrons."}, "notes": ["A Bader charge is not an oxidation state: in a salt it's usually smaller, and in an alloy it also counts how the atoms share the space.", "Our own script averages the atoms' charges, and gives any maximum of the density on a bond between two like atoms of a non-metal or metalloid to those atoms.", "Electrons between the atoms, as in an electride, count as an atom's unless the density has a maximum there.", "The values leave out spin–orbit coupling."], "structure": {"cell": {"a": 6.707, "c": 5.513}, "sites": [["Zr", "8m", 0.1587, 0.3485, 0], ["Au", "2a", 0, 0, 0.25], ["Ge", "2c", 0.5, 0.5, 0.25]], "relaxed_in": "r²SCAN", "starting_structure": "a calculated one from the Alexandria database"}, "values": {"mean_charges_e": {"Zr": 0.85, "Au": -1.75, "Ge": -1.66}, "mean_basin_volumes_Å3": {"Zr": 19.0, "Au": 25.0, "Ge": 22.9}}, "ground_state": {"method": "r²SCAN", "program": "our DFT code", "energy_above_hull_meV_per_atom": 48, "magnetic_order": "none"}, "run_times": {"this_property": ["Our DFT code, r²SCAN single point with Bader charges (12 atoms, 360 k-points): 50 s on 4 vCPUs (Intel Xeon)."]}}